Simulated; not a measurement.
{"film": "amorphous In–Zn oxide (In:Zn = 5:1)", "defect": "one added H", "series": "Added H atoms in amorphous In–Zn oxide (In:Zn = 5:1), from site to site", "method": "Plane-wave PAW DFT in our DFT code, at the one k-point (¼, ¼, ¼) and at the film's own fixed lattice. r²SCAN found the structures, with the middle of a smooth cutoff at 330 eV in the searches and then at 540 eV. HSE06, DD-PBE0 and HISS are single points at those structures, at 510 eV. DD-PBE0 has 1/ε∞ = 0.244 of exact exchange, by the film's calculated ε∞, and HISS is a double range-separated hybrid. An even number of electrons was relaxed without spin, and then tested for a lower magnetic state in r²SCAN, but in the hybrids only at saddles with a narrow gap. \"HSE06, relaxed\" is no single point, but has each structure converged again in HSE06. At each charge DFT relaxed starting structures about the site, and for a full shell that stayed there a learned potential proposed more. The lowest form at the site was taken, which needn't be the lowest in the cell. Where hops were searched, it then settled, step by step, into any lower minimum that it reaches with its electrons kept, either over less than 0.2 eV or, if that minimum is no hop away, by a way no higher than its lowest hop. Values are for the settled form unless they say otherwise. H was searched throughout one sphere, of radius 3.5 Å about an O, so its forms lie at different places. At +1 it's a hydroxyl. At −1 it was searched as H⁻ on metal, and separately as a hydroxyl beside two electrons that metals trap within 4.2 Å of the H, and a level takes the lower of those in each method unless it says otherwise. That second search mostly began by drawing two metals together as the O between them made way. It had no learned potential, hops or settling, so how fast its form arises is unknown, and charge 0 wasn't started from it. A hop moves an O or H by over 1.5 Å to another site, or changes what an H is bonded to. It keeps any trapped electrons at every minimum and saddle on its way, and in r²SCAN has a barrier back of at least 0.15 eV. Its barrier is r²SCAN's highest saddle over the start, with no zero-point energy or correction for images. Where it has several, those within 0.1 eV of that one were tested too, and some lower ones, as where its prefactor is large. Its rate adds the waiting time over any of them that lengthens the wait by a quarter or more in some method. An untested one may still be the slowest. A rate is along that one way, and counts no time in any minimum but the start. A hop's end may fall further. A single hop may be undone, so these aren't the activation energies of diffusion. Climbing-image nudged elastic bands (NEBs) ran towards the likeliest neighbouring minima. A saddle was sought at each hump, and any that converged was relaxed down both sides, until saddles, or NEBs with no hump, joined the two ends, or a few rounds had run. The lowest hops found are given, with each sort of end in turn. Rates are from harmonic transition-state theory with quantum modes and no thermal expansion, times Skodje and Truhlar's tunnelling factor for a parabolic barrier. A prefactor is one saddle's rate divided by exp(−barrier/kT), so it includes the zero-point energy, which the barrier leaves out. Every method's rate has r²SCAN's prefactor, in which any other mode within 15 cm⁻¹ of zero counts as 15. The modes are the whole cell's, at the lower cutoff. Structures and charges are r²SCAN's. In, Ga and Zn count as bonded to O within 2.65, 2.35 and 2.5 Å, and to H within 2.45, 2.2 and 2.25. A bond to O is broken or made if it passes that by 0.15 Å on both sides. Coordinates are in Å from the O, the vacant site, the H or the middle of two H.", "film's_making": "The film is modelled by 7 cubic, periodic and stoichiometric cells of 174 atoms, with no surface and no hydrogen of their own. A learned potential cooled each from a melt, at 30 K/ps from 1,900 to 700 K, at no pressure. Most compositions were cooled more slowly, but those like this one then tend to crystallise. 1 more of this film's cells was dropped for beginning to crystallise. r²SCAN relaxed the cells to zero pressure, though a cube keeps a shear stress of about 1 GPa, and aged them: it put a vacancy (neutral, and +2) or a proton at each O, or a hydride beside each metal atom, relaxed, undid that and relaxed again, and kept any form that was over 0.04 eV lower with no O–O or metal–metal bond. A wider search can still find lower ones. A sputtered or ALD film isn't made so, and its structure may differ.", "known_errors": "At 34 sites r²SCAN's search was repeated with twice the effort and another seed. Of their 50 lowest barriers, 37 stayed within 0.05 eV. The rest moved by a median of 24%, and three several-fold, mostly as the defect began in another form. At the full cutoff and with opposite finite differences, 12 hops' r²SCAN prefactors moved by 0.08 of a decade (root mean square; 20%), but the harmonic approximation itself wasn't tested. Converged again in cells eight times as large, in r²SCAN at the lower cutoff, 61 barriers moved by 0.10 eV (root mean square; 12% of their mean), and most where the defect rearranges the film widely. Nine more had saddles whose filled level lay over r²SCAN's conduction edge or within 0.3 eV of it, and at least four of those ionised. Even with their electrons kept at the defect, the nine fell by 25% on average (17% in HSE06 at those structures), and two by over 75%. At the same structures, 31 r²SCAN barriers differed in VASP by 0.05 eV (root mean square; 6%). Against the RPA at the same structures, 36 barriers of defects with H were on average 12% lower in r²SCAN, and 7 to 8% in HSE06 and DD-PBE0, while HISS's scattered by 12%. For 24 of bare vacancies, the root mean square difference was 5% in HSE06 and DD-PBE0, 10% in r²SCAN and 14% in HISS. ", "lab_check": "We found no measurement of single hops in a film, or of H⁻'s, so only H⁺'s long-range diffusion was tested. For H⁺ in crystalline In₂O₃, HSE06's diffusivity at 450 °C was 6 times the measured one, within our bar of 30 times, but its activation energy was 44% (0.21 eV) too high, which misses our bar of 25%. In amorphous InGaZnO₄, HSE06's diffusivity (a geometric mean of eight cells) was off from four measured ones by a factor of 12 (from the logarithms' root mean square), within the bar of 30, being about 12 times too low at 100 °C and 19 times too high at 400. Its activation energy was 54% (0.44 eV) over the slope through those four, which misses the bar of 25%, and the other methods' were 46 to 68% over. The search was widened after the first comparison, in which HSE06 had a factor of 14 and 61%. The four are from one study, by way of a later paper's figure, of films rich in H whose ratio we took to be 1:1:1, and don't lie on one line: deuterium's slope up to 200 °C is 0.89 eV, and H's from 300 °C is 1.29. In crystalline ZnO, where we set no bar as measured slopes disagree, HSE06's diffusivity at 300 °C was about 85 times two measured ones, which traps may lower. Models of films' anneals and transistors' drift that were built on like calculations have missed their tests against measurements.", "cell": {"atoms": "In60 Zn12 O102", "side_Å": 13.24, "film's_density_g/cm³": 6.63}, "site": "cell 6, site 158, an O that was chosen at random, apart from its cell's others", "charges": [{"charge": "+1", "start": {"hydrogen_is": "a hydroxyl", "hydrogen": [{"nearest_O_Å": 0.975, "next_O_Å": 1.98, "between_those_O_Å": 2.82, "nearest_O's_metals": "In at 2.18 Å (6 O), In at 2.29 Å (6 O), In at 2.56 Å (6 O)", "Bader_charge_e": 0.6}]}, "search": "16 relaxations at neighbouring places, 38 NEBs and 42 saddles", "hops": [{"hop": "the proton moves to another O", "saddles_on_the_way": 3, "at_the_highest": "a rearrangement on the way", "H_moves_Å": [1.63], "film's_change": {"furthest_move": "Zn by 1.14 Å", "move_over_0.5_Å": "1 Zn", "bonds_broken": "1 Zn–O", "bonds_made": "1 Zn–O"}, "saddle": {"its_unstable_mode_moves_most": "Zn", "hydrogen": [{"nearest_O_Å": 0.997, "next_O_Å": 1.74, "between_those_O_Å": 2.64, "nearest_O's_metals": "Zn at 2.02 Å (3 O), Zn at 2.03 Å (4 O), In at 2.13 Å (6 O)", "Bader_charge_e": 0.6}], "moving_O's_metals": "In at 2.27 Å (6 O), In at 2.30 Å (6 O), In at 2.42 Å (6 O)", "atoms_within_3.5_Å_of_the_moving_O_xyz": "O 0.00 0.00 0.00; H -0.27 -0.78 1.53; In 1.34 -1.82 -0.11; In 1.43 1.28 -1.27; In -1.43 1.87 0.57; Zn -2.15 -1.32 0.56; O -0.84 -1.37 2.10; O 1.77 -0.74 -1.92; In -0.33 -0.88 -2.68; O 2.28 -0.83 1.65; In 1.69 1.18 2.10; O 0.21 2.89 -0.55; O -0.66 1.53 2.48; O -3.01 0.34 0.62; O -0.18 1.23 -2.99; O -2.33 -0.97 -2.08; O -0.10 -2.82 -1.70; O 2.64 2.11 0.26", "imaginary_wavenumber_cm⁻¹": 91}, "end": {"hydrogen_is": "a hydroxyl", "hydrogen": [{"nearest_O_Å": 0.976, "next_O_Å": 2.05, "between_those_O_Å": 2.99, "nearest_O's_metals": "Zn at 2.01 Å (4 O), Zn at 2.07 Å (4 O), In at 2.14 Å (6 O)", "Bader_charge_e": 0.58}]}, "end_over_the_start_eV": {"r²SCAN": 0.13, "HSE06": 0.14, "DD-PBE0": 0.14, "HISS": 0.19, "HSE06, relaxed": 0.16}, "barrier_eV": {"r²SCAN": 0.52, "HSE06": 0.57, "DD-PBE0": 0.57, "HISS": 0.71, "HSE06, relaxed": 0.59}, "barrier's_range_across_methods": {"eV": 0.19, "percent_of_their_mean": 32}, "zero-point_change_eV": -0.02, "rates": {"100 °C": {"prefactor_THz": 2.7, "log10_of_the_rate_per_second": {"r²SCAN": 5.5, "HSE06": 4.8, "DD-PBE0": 4.8, "HISS": 2.9, "HSE06, relaxed": 4.4}, "range_in_decades": 2.6, "H's_rate_over_D's": 1.0}, "250 °C": {"prefactor_THz": 2.3, "log10_of_the_rate_per_second": {"r²SCAN": 7.4, "HSE06": 6.9, "DD-PBE0": 6.9, "HISS": 5.6, "HSE06, relaxed": 6.7}, "range_in_decades": 1.8, "H's_rate_over_D's": 1.0}, "400 °C": {"prefactor_THz": 2.1, "log10_of_the_rate_per_second": {"r²SCAN": 8.5, "HSE06": 8.1, "DD-PBE0": 8.1, "HISS": 7.0, "HSE06, relaxed": 7.9}, "range_in_decades": 1.4, "H's_rate_over_D's": 1.0}}}, {"hop": "the proton moves to another O", "saddles_on_the_way": 3, "H_moves_Å": [3.58], "film's_change": {"furthest_move": "O by 1.17 Å", "move_over_0.5_Å": "4 O", "bonds_broken": "2 In–O", "bonds_made": "3 In–O"}, "saddle": {"its_unstable_mode_moves_most": "H", "hydrogen": [{"nearest_O_Å": 1.184, "next_O_Å": 1.23, "between_those_O_Å": 2.39, "nearest_O's_metals": "In at 2.10 Å (6 O), In at 2.18 Å (6 O), In at 2.22 Å (6 O)", "Bader_charge_e": 0.58}], "atoms_within_3.5_Å_of_the_moving_H_xyz": "H 0.00 0.00 0.00; O 0.26 0.89 -0.73; O -0.07 -1.12 0.51; In 1.45 -0.84 -1.33; In -2.13 -0.33 1.01; O 2.63 0.00 0.20; In -1.27 0.94 -2.16; In 1.52 -1.05 1.96; In 1.74 2.02 0.49; O -2.68 0.03 -0.97; O -1.85 1.76 1.37; O 1.22 0.94 2.51; O -0.26 -1.00 -2.93; O -1.55 -0.45 3.04", "imaginary_wavenumber_cm⁻¹": 702}, "end": {"hydrogen_is": "a hydroxyl", "hydrogen": [{"nearest_O_Å": 0.98, "next_O_Å": 1.85, "between_those_O_Å": 2.81, "nearest_O's_metals": "In at 2.14 Å (6 O), In at 2.28 Å (6 O), In at 2.33 Å (6 O)", "Bader_charge_e": 0.58}]}, "end_over_the_start_eV": {"r²SCAN": 0.59, "HSE06": 0.58, "DD-PBE0": 0.58, "HISS": 0.62, "HSE06, relaxed": 0.59}, "barrier_eV": {"r²SCAN": 0.81, "HSE06": 0.82, "DD-PBE0": 0.83, "HISS": 0.92, "HSE06, relaxed": 0.83}, "barrier's_range_across_methods": {"eV": 0.12, "percent_of_their_mean": 14}, "zero-point_change_eV": -0.09, "other_saddles_that_slow_it": [{"over_r²SCAN's_highest_eV": {"r²SCAN": -0.04, "HSE06": -0.09, "DD-PBE0": -0.09, "HISS": -0.17}, "imaginary_wavenumber_cm⁻¹": 74, "zero-point_change_eV": 0.03, "prefactor_THz": {"100 °C": 0.2, "250 °C": 0.22, "400 °C": 0.22}}], "rates": {"100 °C": {"prefactor_THz": 6.3, "log10_of_the_rate_per_second": {"r²SCAN": 0.9, "HSE06": 1.3, "DD-PBE0": 1.2, "HISS": 0.3, "HSE06, relaxed": 1.2}, "range_in_decades": 1.0, "H's_rate_over_D's": 1.2}, "250 °C": {"prefactor_THz": 2.9, "log10_of_the_rate_per_second": {"r²SCAN": 3.9, "HSE06": 4.1, "DD-PBE0": 4.1, "HISS": 3.5, "HSE06, relaxed": 4.0}, "range_in_decades": 0.7, "H's_rate_over_D's": 1.2}, "400 °C": {"prefactor_THz": 1.8, "log10_of_the_rate_per_second": {"r²SCAN": 5.5, "HSE06": 5.7, "DD-PBE0": 5.6, "HISS": 5.2, "HSE06, relaxed": 5.6}, "range_in_decades": 0.5, "H's_rate_over_D's": 1.2}}, "notes": ["Its rates, and H's over D's (in r²SCAN), count the other saddle given too, while the barrier and the prefactor beside them are those of r²SCAN's highest alone. A height over it is from single points at both saddles, as the search left them, with spin tested only at a narrow gap. Relaxed HSE06 takes HSE06's."]}, {"hop": "the proton moves to another O", "saddles_on_the_way": 4, "at_the_highest": "H turns on its O", "H_moves_Å": [3.22], "film's_change": {"furthest_move": "O by 1.18 Å", "move_over_0.5_Å": "3 O, 1 Zn and 1 In", "bonds_broken": "2 In–O and 1 Zn–O", "bonds_made": "4 In–O and 1 Zn–O"}, "saddle": {"its_unstable_mode_moves_most": "H", "hydrogen": [{"nearest_O_Å": 0.97, "next_O_Å": 2.09, "between_those_O_Å": 2.85, "nearest_O's_metals": "Zn at 1.96 Å (4 O), Zn at 2.08 Å (4 O), In at 2.13 Å (6 O)", "Bader_charge_e": 0.6}], "atoms_within_3.5_Å_of_the_moving_H_xyz": "H 0.00 0.00 0.00; O -0.75 0.11 0.61; O 1.03 -1.65 -0.75; Zn -0.05 -1.28 1.99; Zn -2.35 0.23 -0.50; In 1.64 -0.05 -1.83; O 0.60 2.01 -1.47; O 2.61 0.82 -0.01; In -0.83 1.70 2.02; O 1.83 -1.28 2.13; O 1.32 1.99 2.28; O -1.43 -2.49 1.68; O -2.66 -1.34 -1.51; Zn 2.39 -2.30 0.54; In 1.89 2.85 0.19; O -0.54 3.34 0.80", "imaginary_wavenumber_cm⁻¹": 273}, "end": {"hydrogen_is": "a hydroxyl", "hydrogen": [{"nearest_O_Å": 0.97, "next_O_Å": 2.14, "between_those_O_Å": 2.88, "nearest_O's_metals": "In at 2.09 Å (6 O), Zn at 2.13 Å (4 O), In at 2.20 Å (6 O)", "Bader_charge_e": 0.58}]}, "end_over_the_start_eV": {"r²SCAN": 0.33, "HSE06": 0.39, "DD-PBE0": 0.39, "HISS": 0.45, "HSE06, relaxed": 0.4}, "barrier_eV": {"r²SCAN": 0.81, "HSE06": 0.83, "DD-PBE0": 0.83, "HISS": 0.89, "HSE06, relaxed": 0.84}, "barrier's_range_across_methods": {"eV": 0.09, "percent_of_their_mean": 10}, "zero-point_change_eV": -0.01, "other_saddles_that_slow_it": [{"over_r²SCAN's_highest_eV": {"r²SCAN": -0.03, "HSE06": 0.02, "DD-PBE0": 0.02, "HISS": 0.09}, "imaginary_wavenumber_cm⁻¹": 569, "zero-point_change_eV": -0.12, "prefactor_THz": {"100 °C": 23.0, "250 °C": 8.5, "400 °C": 4.9}}], "rates": {"100 °C": {"prefactor_THz": 0.87, "log10_of_the_rate_per_second": {"r²SCAN": 1.0, "HSE06": 0.7, "DD-PBE0": 0.6, "HISS": -0.3, "HSE06, relaxed": 0.5}, "range_in_decades": 1.4, "H's_rate_over_D's": 1.4}, "250 °C": {"prefactor_THz": 0.85, "log10_of_the_rate_per_second": {"r²SCAN": 4.1, "HSE06": 3.8, "DD-PBE0": 3.8, "HISS": 3.1, "HSE06, relaxed": 3.7}, "range_in_decades": 1.0, "H's_rate_over_D's": 1.3}, "400 °C": {"prefactor_THz": 0.85, "log10_of_the_rate_per_second": {"r²SCAN": 5.8, "HSE06": 5.6, "DD-PBE0": 5.6, "HISS": 5.0, "HSE06, relaxed": 5.5}, "range_in_decades": 0.9, "H's_rate_over_D's": 1.3}}, "notes": ["Its rates, and H's over D's (in r²SCAN), count the other saddle given too, while the barrier and the prefactor beside them are those of r²SCAN's highest alone. A height over it is from single points at both saddles, as the search left them, with spin tested only at a narrow gap. Relaxed HSE06 takes HSE06's."]}]}, {"charge": "−1", "start": {"hydrogen_is": "H on metal", "hydrogen": [{"nearest_O_Å": 2.354, "its_metals": "Zn at 1.70 Å (3 O), In at 1.90 Å (5 O), In at 2.26 Å (5 O)", "Bader_charge_e": -0.45}]}, "search": "22 relaxations at neighbouring places, 13 NEBs and 20 saddles", "ionising": "It can give electrons to the conduction band, as it becomes a hydroxyl. In r²SCAN the lowest such way found has its top 0.67 eV over the start. That is only an upper bound, and has no rate, since the band lies well over its true edge at this k-point.", "hops": [{"hop": "H moves among the metals", "saddles_on_the_way": 1, "H_moves_Å": [2.92], "film's_change": {"furthest_move": "O by 1.68 Å", "move_over_0.5_Å": "1 O and 1 Zn", "bonds_broken": "2 In–O", "bonds_made": "3 In–O and 1 Zn–O"}, "saddle": {"its_unstable_mode_moves_most": "H", "hydrogen": [{"nearest_O_Å": 2.223, "its_metals": "In at 1.79 Å (5 O), In at 2.40 Å (5 O)", "Bader_charge_e": -0.42}], "atoms_within_3.5_Å_of_the_moving_H_xyz": "H 0.00 0.00 0.00; In 0.22 -1.16 -1.35; O 1.15 -0.03 1.90; In 2.22 0.87 0.24; In -0.69 1.34 1.99; O 0.03 1.05 -2.28; O -1.79 -1.66 -0.77; O 2.39 -1.15 -0.38; O -1.94 1.86 0.37; O 0.88 2.46 0.73; In -0.49 2.67 -0.89; In -2.86 0.03 0.02; O -2.33 -0.19 2.08; In 1.83 -2.15 1.47; O 0.54 -3.18 -0.24", "imaginary_wavenumber_cm⁻¹": 96}, "end": {"hydrogen_is": "H on metal", "hydrogen": [{"nearest_O_Å": 2.222, "its_metals": "In at 1.75 Å (4 O), In at 2.18 Å (5 O)", "Bader_charge_e": -0.39}]}, "end_over_the_start_eV": {"r²SCAN": 0.19, "HSE06": 0.23, "DD-PBE0": 0.23, "HISS": 0.33, "HSE06, relaxed": 0.2}, "barrier_eV": {"r²SCAN": 0.66, "HSE06": 0.8, "DD-PBE0": 0.79, "HISS": 1.04, "HSE06, relaxed": 0.79}, "barrier's_range_across_methods": {"eV": 0.38, "percent_of_their_mean": 46}, "zero-point_change_eV": -0.08, "rates": {"100 °C": {"prefactor_THz": 160.0, "log10_of_the_rate_per_second": {"r²SCAN": 5.3, "HSE06": 3.4, "DD-PBE0": 3.5, "HISS": 0.2, "HSE06, relaxed": 3.5}, "range_in_decades": 5.1, "H's_rate_over_D's": 1.2}, "250 °C": {"prefactor_THz": 110.0, "log10_of_the_rate_per_second": {"r²SCAN": 7.7, "HSE06": 6.3, "DD-PBE0": 6.4, "HISS": 4.1, "HSE06, relaxed": 6.4}, "range_in_decades": 3.6, "H's_rate_over_D's": 1.1}, "400 °C": {"prefactor_THz": 94.0, "log10_of_the_rate_per_second": {"r²SCAN": 9.0, "HSE06": 8.0, "DD-PBE0": 8.0, "HISS": 6.2, "HSE06, relaxed": 8.0}, "range_in_decades": 2.8, "H's_rate_over_D's": 1.1}}}, {"hop": "H moves among the metals", "saddles_on_the_way": 1, "H_moves_Å": [3.4], "film's_change": {"furthest_move": "O by 0.62 Å", "move_over_0.5_Å": "1 O and 1 Zn", "bonds_broken": "2 In–O", "bonds_made": "4 In–O and 1 Zn–O"}, "saddle": {"its_unstable_mode_moves_most": "H", "hydrogen": [{"nearest_O_Å": 2.162, "its_metals": "Zn at 1.75 Å (3 O), Zn at 2.12 Å (4 O), In at 2.35 Å (5 O)", "Bader_charge_e": -0.33}], "atoms_within_3.5_Å_of_the_moving_H_xyz": "H 0.00 0.00 0.00; Zn -1.00 1.44 0.08; Zn 1.12 -0.03 1.80; O -1.98 0.00 -0.86; O 0.39 1.69 1.38; O 2.22 -0.44 0.14; In -1.56 -1.62 0.68; O -0.22 -2.29 -1.03; In -0.81 -0.71 -2.44; O -0.34 -1.13 2.40; O 1.11 0.25 -2.57; In 2.39 1.34 -0.84; In 2.08 -2.38 -0.67", "imaginary_wavenumber_cm⁻¹": 405}, "end": {"hydrogen_is": "H on metal", "hydrogen": [{"nearest_O_Å": 2.403, "its_metals": "In at 1.76 Å (5 O), Zn at 2.01 Å (4 O)", "Bader_charge_e": -0.36}]}, "end_over_the_start_eV": {"r²SCAN": 0.77, "HSE06": 0.8, "DD-PBE0": 0.8, "HISS": 0.89, "HSE06, relaxed": 0.78}, "barrier_eV": {"r²SCAN": 1.35, "HSE06": 1.59, "DD-PBE0": 1.6, "HISS": 1.97, "HSE06, relaxed": 1.55}, "barrier's_range_across_methods": {"eV": 0.62, "percent_of_their_mean": 38}, "zero-point_change_eV": -0.12, "rates": {"100 °C": {"prefactor_THz": 1500.0, "log10_of_the_rate_per_second": {"DD-PBE0": -6.5, "HISS": -11.4, "HSE06, relaxed": -5.8}, "range_in_decades": 5.6, "H's_rate_over_D's": 2.0}, "250 °C": {"prefactor_THz": 800.0, "log10_of_the_rate_per_second": {"DD-PBE0": -0.5, "HISS": -4.0, "HSE06, relaxed": 0.0}, "range_in_decades": 4.0, "H's_rate_over_D's": 1.6}, "400 °C": {"prefactor_THz": 600.0, "log10_of_the_rate_per_second": {"DD-PBE0": 2.8, "HISS": 0.1, "HSE06, relaxed": 3.2}, "range_in_decades": 3.1, "H's_rate_over_D's": 1.5}}, "notes": ["At the saddle, in r²SCAN and HSE06, the highest filled level lies over the conduction edge or within 0.3 eV of it, so in a larger cell the band may take its electrons.", "At the end, in r²SCAN, the highest filled level lies over the conduction edge or within 0.3 eV of it, so in a larger cell the band may take its electrons."]}]}], "note_on_the_runs": "A run of rough relaxations has up to four, with the time of all and the steps of the longest.", "run_times": ["rough r²SCAN relaxations of a search, in our DFT code (175 atoms): 976 s on 8 vCPUs (Intel Xeon).", "rough r²SCAN relaxations of a search, in our DFT code, 10 runs (175 atoms): 221 to 1,532 s each on 4 vCPUs (AMD EPYC, Intel Xeon).", "rough r²SCAN bands, with their saddles and descents, in our DFT code, 47 runs (175 atoms): 134 to 4,245 s each on 8 vCPUs (AMD EPYC, Intel Xeon).", "rough r²SCAN bands, with their saddles and descents, in our DFT code, 4 runs (175 atoms): 1,059 to 3,241 s each on 4 vCPUs (AMD EPYC).", "r²SCAN saddle search and single point, in our DFT code, 6 runs (175 atoms): 402 to 1,967 s each on 8 vCPUs (AMD EPYC, Intel Xeon).", "single points in HSE06, DD-PBE0, HISS, with the search for lower states, in our DFT code, 8 runs (175 atoms): 598 to 2,965 s each on 16 vCPUs (AMD EPYC, Intel Xeon).", "HSE06 saddle search and single point, in our DFT code, 5 runs (175 atoms): 690 to 982 s each on 16 vCPUs (AMD EPYC, Intel Xeon).", "r²SCAN relaxation and single point, in our DFT code, 5 runs (175 atoms): 202 to 879 s each on 8 vCPUs (AMD EPYC, Intel Xeon).", "HSE06 relaxation and single point, in our DFT code, 2 runs (175 atoms): 653 to 1,579 s each on 16 vCPUs (AMD EPYC, Intel Xeon).", "the whole cell's rough r²SCAN force constants, by finite differences, in our DFT code, 9 runs (175 atoms): 208 to 268 s each on one H100.", "single points in HSE06, DD-PBE0, HISS, with the search for lower states, in our DFT code, 2 runs (175 atoms): 43 to 59 s each on one H100.", "HSE06 relaxation and single point, in our DFT code, 3 runs (175 atoms): 26 to 35 s each on one H100.", "single points in r²SCAN, HSE06, DD-PBE0, HISS, with the search for lower states, in our DFT code, 4 runs (175 atoms): 41 to 62 s each on one H100."]}